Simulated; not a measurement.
{"series": "Core levels after adsorption of the compounds MCl4 on hydroxylated monoclinic ZrO₂(-111), with 4.5 bridging OH per nm²", "what_changes": "the central atom M", "about": "These values are gathered from the members' own records, and the series may have further members that aren't given here. A pair of members is compared in the methods that have both. The methods disagree on it if two put it in opposite orders, each by more than any stated margin, and it's otherwise too close to tell if one is within that margin. Signs are counted likewise. A percentage is null where the mean size is within the margin. Agreement between methods doesn't show that they're right.", "quantities": [{"quantity": "shift of the named atom's line from the free molecule's, in eV", "methods_and_checks": ["Plane-wave PAW DFT in VASP 6.6.1, as the difference of total energies with and without a core hole, corrected on a surface for the hole's periodic images. Each functional takes the same structure, which r²SCAN+rVV10 in our DFT code relaxed, mostly from a learned potential's proposal. Each element's binding energies are tied to one measured line, so the functionals' agreement on their size shows little, and it's their changes between members that test them. The runs have a frozen core, and on our test molecules r²SCAN's 2p shifts of Al, Si, P and S were on average 6 to 7% larger than all-electron PySCF's, by up to 0.6 eV, and some metals' were off by as large a share or more. A small shift whose initial- and final-state parts nearly cancel can be off by a larger one. A member with unlike atoms of an element gives the sort that its note names. Unless the quantity names an element, that atom can be of another element from one member to the next, as the one that binds comes first. Outside metals each face has its own zero, its vacuum level, so a change of binding energy between faces includes that of their potentials, and spectra wouldn't show it as it stands. Members can differ in their site and coverage, and their own records have the known errors."], "members": [{"member": "SiCl4", "note": "2p3/2 of Si in SiCl4, bonded to 4 Cl, and to 2 O of the surface; counted from free SiCl4's Si bonded to 4 Cl; its own record has a doubt; its sort is unchecked against measurements", "r²SCAN": -2.44, "HSE06": -2.39, "PBEsol": -2.45}, {"member": "TiCl4", "note": "2p3/2 of Ti in TiCl4, bonded to 4 Cl, and to 2 O of the surface; counted from free TiCl4's Ti bonded to 4 Cl; its own record has a doubt; its sort is unchecked against measurements. Its energy was slow to settle, probably as electrons drifted into a level that the hole pulls down, so every functional's value may include some or all of that transfer.", "r²SCAN": -2.21, "HSE06": -2.0, "PBEsol": -2.22}, {"member": "HfCl4", "note": "4f7/2 of Hf in HfCl4, bonded to 4 Cl, and to 2 O of the surface; counted from free HfCl4's Hf bonded to 4 Cl; its sort is unchecked against measurements", "r²SCAN": -2.52, "HSE06": -2.51, "PBEsol": -2.55}], "agreement": {"margin": 0.1, "all methods": {"on_each_member's_sign": {"agree": 3, "disagree": 0}, "on_each_pair's_order": {"agree": 2, "disagree": 0, "too_close_to_tell": 1}}, "HSE06 against r²SCAN": {"on_each_member's_sign": {"agree": 3, "disagree": 0}, "on_each_pair's_order": {"agree": 2, "disagree": 0, "too_close_to_tell": 1}, "mean_difference": 0.09, "mean_absolute_difference_as_percent_of_the_mean_size": 3.8, "mean_absolute_difference_in_changes_between_members_as_percent_of_their_mean_size": 64.5}, "PBEsol against r²SCAN": {"on_each_member's_sign": {"agree": 3, "disagree": 0}, "on_each_pair's_order": {"agree": 2, "disagree": 0, "too_close_to_tell": 1}, "mean_difference": -0.0167, "mean_absolute_difference_as_percent_of_the_mean_size": 0.7, "mean_absolute_difference_in_changes_between_members_as_percent_of_their_mean_size": 6.5}}}, {"quantity": "Cl 2p3/2 binding energy from the clean face's vacuum level, in eV", "methods_and_checks": ["Plane-wave PAW DFT in VASP 6.6.1, as the difference of total energies with and without a core hole, corrected on a surface for the hole's periodic images. Each functional takes the same structure, which r²SCAN+rVV10 in our DFT code relaxed, mostly from a learned potential's proposal. Each element's binding energies are tied to one measured line, so the functionals' agreement on their size shows little, and it's their changes between members that test them. The runs have a frozen core, and on our test molecules r²SCAN's 2p shifts of Al, Si, P and S were on average 6 to 7% larger than all-electron PySCF's, by up to 0.6 eV, and some metals' were off by as large a share or more. A small shift whose initial- and final-state parts nearly cancel can be off by a larger one. A member with unlike atoms of an element gives the sort that its note names. Unless the quantity names an element, that atom can be of another element from one member to the next, as the one that binds comes first. Outside metals each face has its own zero, its vacuum level, so a change of binding energy between faces includes that of their potentials, and spectra wouldn't show it as it stands. Members can differ in their site and coverage, and their own records have the known errors."], "members": [{"member": "SiCl4", "note": "2p3/2 of Cl in SiCl4, bonded to Si, and to Zr of the surface; its own record has a doubt; its sort is unchecked against measurements", "r²SCAN": 203.27, "HSE06": 203.28, "PBEsol": 203.31}, {"member": "TiCl4", "note": "2p3/2 of Cl in TiCl4, bonded to Ti, and to Zr of the surface; its sort is unchecked against measurements", "r²SCAN": 203.34, "HSE06": 203.39, "PBEsol": 203.35}, {"member": "HfCl4", "note": "2p3/2 of Cl in HfCl4, bonded to Hf, and to Zr of the surface; its sort is unchecked against measurements", "r²SCAN": 203.54, "HSE06": 203.56, "PBEsol": 203.56}], "agreement": {"margin": 0.1, "all methods": {"on_each_member's_sign": {"agree": 3, "disagree": 0}, "on_each_pair's_order": {"agree": 2, "disagree": 0, "too_close_to_tell": 1}}, "HSE06 against r²SCAN": {"on_each_member's_sign": {"agree": 3, "disagree": 0}, "on_each_pair's_order": {"agree": 2, "disagree": 0, "too_close_to_tell": 1}, "mean_difference": 0.0267, "mean_absolute_difference_as_percent_of_the_mean_size": 0.0, "mean_absolute_difference_in_changes_between_members_as_percent_of_their_mean_size": 14.8}, "PBEsol against r²SCAN": {"on_each_member's_sign": {"agree": 3, "disagree": 0}, "on_each_pair's_order": {"agree": 2, "disagree": 0, "too_close_to_tell": 1}, "mean_difference": 0.0233, "mean_absolute_difference_as_percent_of_the_mean_size": 0.0, "mean_absolute_difference_in_changes_between_members_as_percent_of_their_mean_size": 11.1}}}, {"quantity": "shift from the substrate's own line, of a surface atom that the species has changed, in eV", "methods_and_checks": ["Plane-wave PAW DFT in VASP 6.6.1, as the difference of total energies with and without a core hole, corrected on a surface for the hole's periodic images. Each functional takes the same structure, which r²SCAN+rVV10 in our DFT code relaxed, mostly from a learned potential's proposal. Each element's binding energies are tied to one measured line, so the functionals' agreement on their size shows little, and it's their changes between members that test them. The runs have a frozen core, and on our test molecules r²SCAN's 2p shifts of Al, Si, P and S were on average 6 to 7% larger than all-electron PySCF's, by up to 0.6 eV, and some metals' were off by as large a share or more. A small shift whose initial- and final-state parts nearly cancel can be off by a larger one. A member with unlike atoms of an element gives the sort that its note names. Unless the quantity names an element, that atom can be of another element from one member to the next, as the one that binds comes first. Outside metals each face has its own zero, its vacuum level, so a change of binding energy between faces includes that of their potentials, and spectra wouldn't show it as it stands. Members can differ in their site and coverage, and their own records have the known errors."], "members": [{"member": "SiCl4", "note": "3d5/2 of surface Zr bonded to 6 O, and to Cl of the species; its own record has a doubt; its sort is unchecked against measurements", "r²SCAN": 0.18, "HSE06": 0.2, "PBEsol": 0.16}, {"member": "TiCl4", "note": "3d5/2 of surface Zr bonded to 6 O, and to Cl of the species; its sort is unchecked against measurements", "r²SCAN": 0.15, "HSE06": 0.16, "PBEsol": 0.14}, {"member": "HfCl4", "note": "3d5/2 of surface Zr bonded to 6 O, and to Cl of the species; its sort is unchecked against measurements", "r²SCAN": 0.13, "HSE06": 0.14, "PBEsol": 0.12}], "agreement": {"margin": 0.1, "all methods": {"on_each_member's_sign": {"agree": 3, "disagree": 0}, "on_each_pair's_order": {"agree": 0, "disagree": 0, "too_close_to_tell": 3}}, "HSE06 against r²SCAN": {"on_each_member's_sign": {"agree": 3, "disagree": 0}, "on_each_pair's_order": {"agree": 0, "disagree": 0, "too_close_to_tell": 3}, "mean_difference": 0.0133, "mean_absolute_difference_as_percent_of_the_mean_size": 8.7, "mean_absolute_difference_in_changes_between_members_as_percent_of_their_mean_size": null}, "PBEsol against r²SCAN": {"on_each_member's_sign": {"agree": 3, "disagree": 0}, "on_each_pair's_order": {"agree": 0, "disagree": 0, "too_close_to_tell": 3}, "mean_difference": -0.0133, "mean_absolute_difference_as_percent_of_the_mean_size": 8.7, "mean_absolute_difference_in_changes_between_members_as_percent_of_their_mean_size": null}}}]}